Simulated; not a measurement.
{"formula": "NiSb2O6", "space_group": "P4_2/mnm", "property": "Bader charges", "method": {"name": "r²SCAN+U (U = 2.4 eV on Ni), with Bader's analysis of the density", "program": "our DFT code", "known_error": "In our tests on over 100 crystals, our DFT code's and VASP's mean charges of an element differed by 0.01 e in the median, and by about 0.3 e at most, in perchlorates, where our DFT code's match a calculation with all the electrons."}, "notes": ["A Bader charge is not an oxidation state: in a salt it's usually smaller, and in an alloy it also counts how the atoms share the space.", "Our own script averages the atoms' charges, and gives any maximum of the density on a bond between two like atoms of a non-metal or metalloid to those atoms.", "The values leave out spin–orbit coupling.", "The remaining notes are on the crystal's structure and ground state.", "In our tests on oxides of divalent Mn or Ni, the gap in r²SCAN with a U was mostly too narrow, by up to 1.8 eV.", "r²SCAN+U can choose the wrong magnetic order, or give one to a crystal that really has none."], "values": {"mean_charges_e": {"Ni": 1.4, "Sb": 3.11, "O": -1.27}, "mean_basin_volumes_Å3": {"Ni": 8.7, "Sb": 8.9, "O": 12.3}}, "structure": {"cell": {"a": 4.661, "c": 9.255}, "sites": [["Ni", "2a", 0, 0, 0], ["Sb", "4e", 0, 0, 0.3323], ["O", "4f", 0.3097, 0.3097, 0], ["O", "8j", 0.302, 0.302, 0.3284]], "relaxed_in": "r²SCAN+U (U = 2.4 eV on Ni)", "starting_structure": "a calculated one from the Materials Project"}, "ground_state": {"method": "r²SCAN+U", "program": "our DFT code", "energy_above_hull_meV_per_atom": 0, "magnetic_order": "antiferromagnetic"}, "run_times": {"this_property": ["Our DFT code, r²SCAN+U single point with Bader charges (36 atoms, 96 k-points, spin-polarised): 53 s on 16 vCPUs (AMD EPYC)."]}}